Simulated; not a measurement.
{"formula": "ScHfAg", "space_group": "Cmcm", "property": "plasma frequency and Fermi velocity", "method": {"name": "r²SCAN", "program": "The DFT code and BoltzTraP2 26.3.1", "known_error": "In our tests on 28 metals, its plasma frequencies missed the measured ones by 13% in the median and were mostly too high, most of all in the magnets Fe and FeSn, at 1.7 and 2.6 times the measured."}, "notes": ["BoltzTraP2 interpolated the bands from 1900 irreducible k-points. The sums over the Fermi surface are at 300 K, without spin–orbit coupling. The plasma frequency is Drude's, unscreened. All electrons are taken to have one mean free path λ, which isn't calculated. Correlations that make electrons heavier are left out."], "values": {"plasma_frequency_eV": 3.18, "rms_fermi_velocity_1e5_m_per_s": 3.17, "resistivity_times_mean_free_path_1e-16_ohm_m2": 17.0, "lowest_plasma_frequency_eV": 2.32, "highest_plasma_frequency_eV": 3.57, "resistivity_times_mean_free_path_along_best_axis_1e-16_ohm_m2": 13.0, "resistivity_times_mean_free_path_along_worst_axis_1e-16_ohm_m2": 25.7}, "structure": {"cell": {"a": 3.223, "b": 15.673, "c": 4.91}, "sites": [["Sc", "4c", 0, 0.0973, 0.25], ["Hf", "4c", 0, 0.7761, 0.25], ["Ag", "4c", 0, 0.4383, 0.25]], "relaxed_in": "r²SCAN", "starting_structure": "a calculated one from the Alexandria database"}, "ground_state": {"method": "r²SCAN", "program": "dft", "energy_above_hull_meV_per_atom": 55, "magnetic_order": "none"}, "notes_on_the_results": {"notes": ["The plasma frequency is 3.57 eV along a, 3.49 along c and 2.32 along b, with a root mean square of 3.18. On their own k-mesh, these sums have 0.80 states per eV and atom at the Fermi level.", "The resistivity times λ is 13.0 × 10⁻¹⁶ Ω m² along c, 16.5 along a and 25.7 along b, with a harmonic mean of 17.0."]}, "run_times": {"this_property": ["r²SCAN single point with band energies (6 atoms, 360 k-points, bands at 128 k-points): 48 s on 4 vCPUs (Intel Xeon).", "r²SCAN single point with band energies, 6 runs (6 atoms, 360 k-points): from 7 s (bands at 736 k-points) to 23 s (bands at 320 k-points) on 16 vCPUs, summing to 98 s.", "BoltzTraP2, band interpolation and Boltzmann transport, 4 runs (6 atoms, 4 bands): from 3 s (128 irreducible k-points) to 18 s (1,900 irreducible k-points) on 4 vCPUs (AMD EPYC), summing to 29 s.", "Together these used 31 vCPU-minutes."]}}